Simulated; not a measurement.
{"formula": "Mg5BiSb2", "space_group": "Immm", "property": "Bader charges", "method": {"name": "r²SCAN+rVV10, with Bader's analysis of the density", "program": "our DFT code", "known_error": "In our tests on over 100 crystals, our DFT code's and VASP's mean charges of an element differed by 0.01 e in the median, and by about 0.3 e at most, in perchlorates, where our DFT code's match a calculation with all the electrons."}, "notes": ["Sites are numbered by element in the order of the structure's list, and are given only where an element's atoms differ by 0.05 e or more.", "A Bader charge is not an oxidation state: in a salt it's usually smaller, and in an alloy it also counts how the atoms share the space.", "Our own script averages the atoms' charges, and gives any maximum of the density on a bond between two like atoms of a non-metal or metalloid to those atoms.", "Electrons between the atoms, as in an electride, count as an atom's unless the density has a maximum there.", "The values leave out spin–orbit coupling."], "values": {"mean_charges_e": {"Mg": 1.46, "Bi": -2.2, "Sb": -2.55}, "charges_of_unlike_sites_e": {"Mg1": 1.32, "Mg2": 1.49}, "mean_basin_volumes_Å3": {"Mg": 8.6, "Bi": 55.2, "Sb": 51.4}}, "structure": {"cell": {"a": 4.236, "b": 6.875, "c": 13.81}, "sites": [["Mg", "2a", 0, 0, 0], ["Mg", "8l", 0, 0.2438, 0.3696], ["Bi", "2d", 0.5, 0, 0.5], ["Sb", "4i", 0, 0, 0.2001]], "relaxed_in": "r²SCAN+rVV10", "starting_structure": "a calculated one from the Alexandria database"}, "ground_state": {"method": "r²SCAN+rVV10", "program": "our DFT code", "energy_above_hull_meV_per_atom": 104, "magnetic_order": "none"}, "run_times": {"this_property": ["Our DFT code, r²SCAN+rVV10 single point with Bader charges (8 atoms, 432 k-points): 39 s on 4 vCPUs (Intel Xeon)."]}}